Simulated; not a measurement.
{"formula": "SbP3O9", "space_group": "C222_1", "property": "relaxed structure and formation energy", "method": {"name": "r²SCAN", "program": "dft", "known_error": "On oxides and halides in our tests, it missed measured formation enthalpies by 0.07 eV per atom and volumes by 1% on average. Its competing phases and elements may have used any of our builds. Put on one zero, their energies agreed within 0.13 meV per atom in nine of ten, but about one magnetic run in fifty ended in another state."}, "notes": ["A learned potential took the relaxation's first steps, and DFT finished it. No distortion of lower symmetry was looked for, except any that an order of spins or orbitals brings, so the crystal may be unstable against one.", "The values with spin–orbit coupling rest on a further run, with no atom moved. All the others leave it out.", "The hull is built from a list of measured and predicted phases of these elements, in the same method. Most of those were relaxed by a learned potential and then loosely by DFT, which in a few left the potential's cell as it was.", "A label such as P1 counts that element's sites, in the structure's order.", "The formation energy is relative to rhombohedral Sb, black P (measured enthalpies usually start from red P or else from white P, which lies higher) and O₂ molecules.", "The gap in r²SCAN is typically 20 to 30% too narrow, by our tests.", "With spin–orbit coupling a gap in r²SCAN is usually too narrow, so it needn't be nearer the real one than the gap without."], "caution": "Some of these results are doubtful; see the notes after them.", "values": {"formation_energy_eV_per_atom": -2.09, "energy_above_hull_meV_per_atom": 9, "cohesive_energy_eV_per_atom": 5.03, "band_gap_eV": 5.22, "gap_is_direct": false, "least_direct_gap_eV": 5.35, "density_g_per_cm3": 3.45, "volume_Å3_per_atom": 13.28, "magnetic_order": "none", "formation_energy_with_spin_orbit_eV_per_atom": -2.086, "band_gap_with_spin_orbit_eV": 5.07, "least_direct_gap_with_spin_orbit_eV": 5.18, "dimensions_of_bonding": 3, "is_polar": false, "nearest_neighbours_Å": {"P–O": 1.46, "Sb–O": 2.08}, "neighbours": {"Sb": "6 O (2 at 2.08, 2 at 2.31 and 2 at 2.59 Å)", "P1 and P2": "4 O at 1.46 to 1.60 Å", "O1 and O3": "2 P at 1.59 to 1.60 Å (134 to 136° apart)", "O2": "1 P at 1.46 Å and 1 Sb at 2.59 Å (P–O–Sb 157°)", "O4 and O5": "1 P at 1.50 to 1.52 Å and 1 Sb at 2.08 to 2.31 Å (P–O–Sb 147°)"}, "lowest_mixture_of_other_formulas": [{"formula": "SbP5O14", "space_group": "Pnma", "share_of_atoms": 0.513, "formation_energy_eV_per_atom": -2.108, "structure_is_by_analogy": true}, {"formula": "Sb2P4O13", "space_group": "C2/c", "share_of_atoms": 0.487, "formation_energy_eV_per_atom": -2.09, "structure_is_by_analogy": true}], "energy_above_that_mixture_meV_per_atom": 9}, "structure": {"cell": {"a": 8.684, "b": 11.261, "c": 7.062}, "sites": [["Sb", "4a", 0.1589, 0, 0], ["P", "4a", 0.7316, 0, 0], ["P", "8c", 0.0174, 0.325, 0.4577], ["O", "4b", 0, 0.3778, 0.25], ["O", "8c", 0.0056, 0.1964, 0.0303], ["O", "8c", 0.119, 0.3942, 0.94], ["O", "8c", 0.1674, 0.3747, 0.5334], ["O", "8c", 0.1819, 0.0279, 0.6777]], "relaxed_in": "r²SCAN", "before_relaxation": {"source": "a guess, made by putting other elements into another crystal's structure, and relaxing or resizing it with learned potentials", "space_group": "C222_1", "cell": {"a": 8.671, "b": 11.189, "c": 7.105}, "sites": [["Sb", "4a", 0.1573, 0, 0], ["P", "4a", 0.732, 0, 0], ["P", "8c", 0.0171, 0.3241, 0.4566], ["O", "4b", 0, 0.3775, 0.25], ["O", "8c", 0.0073, 0.1946, 0.0334], ["O", "8c", 0.1192, 0.3934, 0.9407], ["O", "8c", 0.1677, 0.3726, 0.5321], ["O", "8c", 0.1816, 0.0281, 0.6768]]}}, "notes_on_the_results": {"notes": ["In a separate calculation of its elastic constants at 0 K, a strain lowered the structure's energy, so it came out mechanically unstable. These values are for it undistorted.", "Through its 6 O, Sb shares corners with 6 P. Through its 4 O, each P shares corners with 2 Sb and 2 P (P–O–P 134 to 136°).", "An estimate puts this formula's other structure higher. It rests on a stored DFT result in the DFT code's r²SCAN+rVV10, shifted by a fit to the scale of the DFT code's r²SCAN. Only the shift depends on a structure that a learned potential relaxed. The nearest is in space group Cc, and is estimated to lie about 5 meV per atom higher.", "The relaxed crystal is itself among the listed phases, one built by analogy with a form of CeP₃O₉.", "No moments survive from a start with parallel spins.", "The band gap is indirect, from the zone-boundary point k = (0, 1, 0.5) to a point near k = (0.52, 0.46, 0.41). The least direct gap lies at a point near k = (0.52, 0.46, 0.41). Here k is in the reciprocal axes of the conventional cell."]}, "run_times": {"relaxation_and_ground_state": ["The learned potential PET-MAD, first guess at the structure, which DFT may not use (26 atoms): 19 s on 4 vCPUs (AMD EPYC).", "r²SCAN single point, 2 runs (26 atoms): 16 s (3×3×3 k-mesh) and 27 s (32 k-points, spin-polarised) on 4 vCPUs (AMD EPYC).", "r²SCAN relaxation, 2 runs (26 atoms): 13 s (128 k-points, 2 steps) and 21 s (32 k-points, 9 steps) on 16 vCPUs (AMD EPYC).", "r²SCAN single point with band energies, 3 runs (26 atoms, 32 k-points): from 15 s (bands at 52 k-points) to 18 s (bands at 51 k-points) on 16 vCPUs (AMD EPYC), summing to 49 s.", "r²SCAN+SOC single point with band energies, 2 runs (26 atoms, 3×3×3 k-mesh): 19 s (with a search for the band edges over many further k-points) and 22 s (bands at 13 k-points) on 16 vCPUs (AMD EPYC).", "Together these used 37 vCPU-minutes."]}}